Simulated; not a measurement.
{"formula": "ZnS", "space_group": "P3m1", "property": "point defect", "of": {"defect": "Zn on S's site", "site": ["S", "1b", "1/3", "2/3", 0.8439]}, "method": {"name": "r²SCAN supercell at one k-point, searched from several starting structures in PBEsol, corrected for its size, and set against HSE06's band edges", "program": "VASP 6.6.1, with our DFT code for the band edges and the permittivity, and pydefect 0.10.1 for the correction"}, "notes": ["The remaining notes are on the crystal's structure and ground state.", "The gap in r²SCAN is typically 20 to 30% too narrow, by our tests."], "caution": "Some of these results are doubtful; see the notes after them.", "values": {"host_band_gap_eV": 3.38, "stable_charges": [2, 1, 0, -1], "transition_levels": [{"charges": "+2/+1", "above_valence_band_eV": 1.7, "below_conduction_band_eV": 1.68}, {"charges": "+1/0", "above_valence_band_eV": 1.91, "below_conduction_band_eV": 1.47}, {"charges": "0/-1", "above_valence_band_eV": 2.83, "below_conduction_band_eV": 0.56}], "formation_energy_with_fermi_level_at_valence_band_top_eV": {"+2": -0.56, "+1": 1.15, "0": 3.06, "-1": 5.88, "-2": 9.31}, "formation_energy_with_fermi_level_in_mid_gap_eV": 2.83, "growth_for_these_energies": {"favours_the_defect": "most", "chemical_potentials_from_elements_at_0_K_eV": {"Zn": 0.0, "S": -1.96}, "in_equilibrium_with": ["elemental Zn"]}, "opposite_growth": {"chemical_potentials_from_elements_at_0_K_eV": {"Zn": -1.96, "S": 0.0}, "in_equilibrium_with": ["elemental S"], "adds_to_formation_energy_eV": 3.92}, "unpaired_electrons": {"+2": 0, "+1": 1, "0": 0, "-1": 1}, "capture_of_a_carrier": {"charge_before": 1, "captures": "hole", "zero_phonon_line_eV": 1.7, "relaxation_energy_eV": 0.57, "mean_phonon_energy_meV": 25, "huang_rhys_factor": 23.2, "classical_barrier_to_nonradiative_capture_eV": 0.55, "emission_peak_if_radiative_eV": 1.13, "emission_width_at_300_K_eV": 0.42}}, "structure": {"cell": {"a": 3.81, "c": 24.91}, "sites": [["Zn", "1a", 0, 0, 0], ["Zn", "1a", 0, 0, 0.2504], ["Zn", "1a", 0, 0, 0.6253], ["Zn", "1b", "1/3", "2/3", 0.1251], ["Zn", "1b", "1/3", "2/3", 0.3755], ["Zn", "1b", "1/3", "2/3", 0.7502], ["Zn", "1c", "2/3", "1/3", 0.5004], ["Zn", "1c", "2/3", "1/3", 0.8751], ["S", "1a", 0, 0, 0.0937], ["S", "1a", 0, 0, 0.3442], ["S", "1a", 0, 0, 0.719], ["S", "1b", "1/3", "2/3", 0.2189], ["S", "1b", "1/3", "2/3", 0.4691], ["S", "1b", "1/3", "2/3", 0.8439], ["S", "1c", "2/3", "1/3", 0.594], ["S", "1c", "2/3", "1/3", 0.9688]], "relaxed_in": "r²SCAN", "starting_structure": "a calculated one from the Materials Project"}, "ground_state": {"method": "r²SCAN", "program": "our DFT code", "energy_above_hull_meV_per_atom": 0, "magnetic_order": "none"}, "notes_on_the_results": {"notes": ["Charges from +2 to −4 were calculated, in a supercell of 112 atoms whose images lie 10.1 Å apart. There, at one mean-value k-point, away from Γ, VASP relaxed 22 defect structures with PBEsol, and then, with r²SCAN, the best at each charge that the defect held. A relaxation stops, often at its first step in the second functional, once it is predicted to gain under 4 meV more in the first or 8 meV in the second, and that gain is counted. One that runs out of steps may have up to 50 meV left. The size correction (after Kumagai and Oba) uses a static permittivity of 8.5 to 8.6 by axis. Of three sites it is on the one that is lowest at a charge of −4, by 0.09 and 0.09 eV in PBEsol. Its other charges were started only there, and on another site its levels may differ. Of the eight sites that S has, only three were calculated.", "Aligned by the mean electrostatic potential, HSE06's valence-band top lies 0.46 eV below r²SCAN's, and its conduction-band bottom 0.20 eV above r²SCAN's, whose gap is 2.72 eV with the supercell's settings. Unless it is said below, a deep level stays put while those edges move, so its depth changes by that edge's shift.", "At a charge of −1, with one unpaired electron and 66% of the atoms' spin on three Zn, it has 4 Zn at 2.32 to 2.42 Å, where S had 4 Zn at 2.33 Å, and lies 0.3 Å off the site. At a charge of 0, it has 4 Zn at 2.40 to 2.44 Å, where S had 4 Zn at 2.33 Å, and lies 0.3 Å off the site. At a charge of +1, with one unpaired electron and 65% of the atoms' spin on three Zn, it has 4 Zn at 2.45 to 2.78 Å, where S had 4 Zn at 2.33 Å. At a charge of +2, it has 4 Zn at 2.76 to 2.81 Å, where S had 4 Zn at 2.33 Å.", "At a charge of +1 the defect can capture a hole from the valence-band top, which frees 1.70 eV. The atoms then move, by 4.6 amu^½ Å in mass-weighted distance, and give 0.57 eV to phonons, so the emission peaks at 1.13 eV. Of that relaxation, 0.05 eV is the correction for the cell's size, mostly for the ions' polarisation beyond it. The motion and its forces are only those within the cell. By the forces that set off that motion, the phonons' mean energy is 25 meV, and so the Huang–Rhys factor is 23. That makes the band 0.28 eV wide at half its height in the cold, and 0.42 eV at 300 K. The two states' parabolas cross 0.55 eV up, which is the classical barrier to capture without light. Any error in HSE06's gap passes into these energies. Stiff modes rule the phonons' mean energy, so the Huang–Rhys factor is a lower bound. In our tests in GaN, this method's emission peaks were 0.15 to 0.9 eV too low.", "With the Fermi level less than 0.28 eV above the valence-band top its energy is below zero, so it would form until it had pushed the Fermi level back.", "The charge +1 is stable by only 0.10 eV, which is within this method's error, so it may not be stable at all. Only the nearest neighbours are listed, so longer bonds may be left out. HSE06 often makes so wide a gap too narrow, by a few tenths of an eV or, in the widest, by over 2 eV, so levels may lie further from one edge or both than is given, and one just inside the true gap may be missed. The edges' error also passes into the formation energies of charged states, and of those with a shallow or localised carrier.", "Another form of this crystal is 1 meV per atom lower, so this one may be unstable to a distortion that this supercell can't hold."], "on_the_method": {"known_error": "This sort of defect wasn't checked systematically, but donors' levels deeper than 0.1 eV were 0.4 eV from measured ones on average, and anion vacancies' 0.6 eV; formation energies were 0.5 eV off for Schottky and Frenkel pairs, nearly all in halides, and a like calculation of neutral oxygen vacancies was 0.8 eV off."}}, "run_times": {"this_property": ["Our DFT code, r²SCAN single point (16 atoms, 36 k-points): 10 s on 4 vCPUs (AMD EPYC).", "Our DFT code, HSE06 single point (16 atoms, 36 k-points): 42 s on 16 vCPUs (AMD EPYC).", "Our DFT code, r²SCAN single point with band energies (16 atoms, 144 k-points, bands at 4 k-points): 22 s on 4 vCPUs (AMD EPYC).", "Our DFT code, r²SCAN DFPT Γ-point phonons, permittivity and Born charges with their ground state (16 atoms, 98 k-points, further k-points of its own for the field's response): 89 s on 16 vCPUs (AMD EPYC).", "pydefect, finite-size charge corrections, 25 runs: 2 to 3 s each on 4 vCPUs (AMD EPYC), summing to 59 s.", "Its runs, timed or not, include those on the perfect crystal, and any on an element, but not those behind its hull of competing phases."]}}